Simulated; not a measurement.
{"formula": "CaGeVO5", "space_group": "C2/c", "property": "band gap", "method": {"name": "HSE06, without phonons or spin–orbit coupling", "program": "dft", "known_error": "In our tests on seven magnetic oxides of Ti or V, HSE06's gap was 0.9 to 2.2 eV wider than the measured one."}, "notes": ["Whether the gap is direct is judged in the zone of the magnetic cell, which is twice as large as the crystal's primitive cell and folds its bands.", "HSE06 can hold up moments and open a false gap in a compound that is really a metal, as many with one d electron or a mixed valence are.", "The remaining notes are on the crystal's structure and ground state.", "r²SCAN+U can choose the wrong magnetic order, or give one to a crystal that really has none.", "A U can give moments to a compound with one d electron that really has none, as it does the metal SrVO₃, and VO₂, whose ions really pair."], "values": {"band_gap_eV": 2.41, "gap_type": "indirect, but nearly direct", "least_direct_gap_eV": 2.43, "sizes_of_the_largest_moments_within_atomic_spheres_μB": {"V": 0.79}}, "structure": {"cell": {"a": 6.646, "b": 8.853, "c": 7.005, "beta": 113.39}, "sites": [["Ca", "4e", 0, 0.3284, 0.25], ["Ge", "4e", 0, 0.6831, 0.25], ["V", "4a", 0, 0, 0], ["O", "4e", 0, 0.0596, 0.25], ["O", "8f", 0.1081, 0.2069, 0.6053], ["O", "8f", 0.1898, 0.4426, 0.9208]], "relaxed_in": "r²SCAN+U (U = 1 eV on V)", "starting_structure": "a calculated one from the Alexandria database"}, "ground_state": {"method": "r²SCAN+U", "program": "dft", "energy_above_hull_meV_per_atom": 13, "band_gap_eV": 0.89, "magnetic_order": "antiferromagnetic"}, "run_times": {"this_property": ["HSE06 single point with band energies (32 atoms, 24 k-points, bands at 6 k-points, spin-polarised): 1.8 min on 16 vCPUs (AMD EPYC)."]}}